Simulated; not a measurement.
{"material": "P6₄22 TaSi₂(0001) on P6₃/mmc V₂AlC(0001)", "family": "joints between two conductors", "design": {"substrate": "V2AlC", "film": "TaSi2", "fit": 1}, "method": "One abrupt interface between two stoichiometric slabs in vacuum, at 0 K, with the film strained to the substrate. Indices are on the axes of each space group's standard setting. Each crystal was relaxed beforehand in r²SCAN+rVV10 in VASP. The learned potential PET-MAD ranked its faces and endings, and with D3 chose the arrangement, and but for magnetic metals and some other magnets set the film's thinning and inner displacements and each slab's far face, which DFT holds as they are. r²SCAN+rVV10 in our DFT code (PAW, 480 eV, dipole correction) relaxed up to 6 Å on each side of the interface, and the same atoms of each slab alone, for up to three pairs of endings. The values are those of the pair with the highest work of separation less the cost of its two cuts, which is the potential's less what the bare slabs gain in DFT.", "check_against_measurements": {"summary": "The works were compared with published values for 30 pairs. The 6 pairs of solid elements, whose values rest on estimated surface energies, were 0.27 J/m² off (root mean square), but the 24 of a metal on a carbide, nitride or boride, mostly measured as liquid drops and then raised by 28% (the median by which the solid metals' calculated surface energies exceed their liquids' measured surface tensions), were 1.3 J/m² too high on average, and their differences hardly beat predicting none (1.15 against 1.26 J/m²). The work functions of 41 faces, nearly all of elements, were 0.31 eV off, and 0.11 eV too low on average. Works between other compounds, and the distance, are unchecked. About a fifth of the library was added after this comparison: most of its magnets, ordered alloys and semimetals, every crystal of over 24 atoms, and those with Pr, Nd or a noble gas.", "properties": {"work of separation": {"bar": "missed, with an error in a change of 1.18 J/m², against a bar of 0.45 and 1.44 for predicting no change", "least_change_taken_as_resolved": "1.45 J/m²"}, "contact potential": {"bar": "missed, with an error in a change of 0.41 eV, against a bar of 0.30 and 0.82 for predicting no change", "least_change_taken_as_resolved": "0.45 eV"}}}, "warnings": ["Nothing tests how far the two crystals would react in time, or whether this interface could be grown. Other faces, endings or oxygen contents can give very different values."], "substrate": {"formula": "V2AlC", "space_group": "P6_3/mmc", "lattice_lengths_A": [2.88, 2.88, 13.097], "face": "(0001)", "cells_in_the_ending": 1, "outer_planes_before_relaxing": "V, C at 1.1 Å, V at 2.3 Å", "on_the_relaxed_bare_face": "each element's outermost atom lies at a depth of 0.0 Å for V, 1.0 Å for C and 4.4 Å for Al", "bare_work_function_eV": 4.91}, "film": {"formula": "TaSi2", "space_group": "P6_422", "lattice_lengths_A": [4.767, 4.767, 6.553], "face": "(0001)", "cells_in_the_ending": 1, "outer_planes_before_relaxing": "TaSi₂, TaSi₂ at 2.2 Å", "on_the_relaxed_bare_face": "each element's outermost atom lies at a depth of 0.0 Å for Si and 0.2 Å for Ta", "note": "The lattice lengths are the unstrained crystal's, and the bare levels the strained film's.", "bare_work_function_eV": 4.35}, "fit": "1 cell of TaSi₂(0001) on 3 of V₂AlC(0001), with [2-1-10] along [1-100], in 21.5 Å² and 42 atoms; the film is strained by +4.6% and +4.6% in the plane and −1.7% along its normal", "values": {"work_of_separation_J_per_m2": 6.03, "shortest_distance_across_A": 2.55, "contact_potential_eV": -0.56}, "standard_errors": {}, "definitions": {"work_of_separation_J_per_m2": "The energy to part the interface into two relaxed slabs, with the film still strained.", "shortest_distance_across_A": "The shortest distance between an atom of the substrate and one of the film.", "contact_potential_eV": "The film's work function less the substrate's, on the bare faces that join."}, "search": ["the learned potential PET-MAD, with D3's dispersion, relaxed 32 placings of 2 pairs of endings, and has a work of separation of 6.23 J/m² for this one", "V₂AlC ends, before relaxing and in one cell of its face, in V, C at 1.1 Å, V at 2.3 Å", "TaSi₂ ends, before relaxing and in one cell of its face, in TaSi₂, TaSi₂ at 2.2 Å", "TaSi₂ is chiral, and the search may have laid it in either hand"], "other_endings": [], "bonding": "shortest distance across 2.55 Å (Si–V, the film's atom first); contacts within 1.17 times their covalent radii and 0.7 Å of both atoms' shortest: Si–V 27.8 per nm² at 2.55–2.67 Å, Ta–V 13.9 per nm² at 2.76–2.77 Å", "structure": {"cell_A": [[0.0, 4.988, 0.0], [-4.32, -2.494, 0.0], [0.0, 0.0, 38.4]], "symbols": "Al V C V Al V C V Al V C V Al V C V Al V C V Al V C V Ta Si Si Ta Si Si Ta Si Si Ta Si Si Ta Si Si Ta Si Si", "substrate_atoms": 24, "positions_from_the_learned_potential_A": [[-2.88, 1.67, 7.28], [-1.44, 0.83, 9.49], [-2.88, 0.0, 10.61], [-2.88, 1.67, 11.74], [-1.44, 0.83, 13.89], [-2.88, 1.66, 16.04], [-2.88, -0.0, 17.16], [-1.44, 0.83, 18.26], [-4.32, -0.83, 7.28], [-2.88, -1.66, 9.49], [-4.32, -2.49, 10.61], [-4.32, -0.83, 11.74], [-2.88, -1.66, 13.89], [-4.31, -0.83, 16.06], [-4.31, 2.49, 17.16], [-2.86, 3.31, 18.3], [-1.44, -0.83, 7.28], [-4.32, 0.83, 9.49], [-1.44, 2.5, 10.61], [-1.44, -0.83, 11.74], [0.0, 3.33, 13.89], [-1.44, 4.15, 16.04], [-1.43, 2.5, 17.16], [-4.31, 0.85, 18.32], [-2.25, 2.84, 30.99], [-3.79, 0.3, 31.12], [-0.71, 0.39, 31.11], [-2.25, 0.34, 28.98], [-0.77, 2.89, 28.95], [-3.72, 2.78, 28.95], [-0.09, 1.59, 26.83], [-1.48, 4.09, 26.82], [-3.03, 1.58, 26.82], [-2.25, 2.84, 24.68], [-3.73, 0.39, 24.69], [-0.78, 0.29, 24.69], [-2.26, 0.34, 22.55], [-0.8, 2.92, 22.56], [-3.72, 2.75, 22.56], [-0.03, 1.62, 20.52], [-1.53, -0.87, 20.33], [-2.9, 1.61, 20.33]], "relaxed_positions_A": [[-2.88, 1.67, 7.28], [-1.44, 0.83, 9.49], [-2.88, 0.0, 10.61], [-2.88, 1.67, 11.74], [-1.44, 0.83, 13.89], [-2.89, 1.66, 16.03], [-2.88, 0.0, 17.16], [-1.44, 0.83, 18.26], [-4.32, -0.83, 7.28], [-2.88, -1.66, 9.49], [-4.32, -2.49, 10.61], [-4.32, -0.83, 11.74], [-2.88, -1.66, 13.89], [-4.32, -0.83, 16.06], [-4.32, 2.49, 17.16], [-2.87, 3.32, 18.3], [-1.44, -0.83, 7.28], [-4.32, 0.83, 9.49], [-1.44, 2.5, 10.61], [-1.44, -0.83, 11.74], [0.0, 3.33, 13.89], [-1.44, 4.15, 16.03], [-1.44, 2.5, 17.16], [-4.32, 0.84, 18.32], [-2.25, 2.84, 31.03], [-3.79, 0.31, 31.16], [-0.72, 0.39, 31.16], [-2.26, 0.35, 29.02], [-0.78, 2.9, 29.0], [-3.73, 2.78, 29.0], [-0.1, 1.59, 26.87], [-1.48, 4.09, 26.87], [-3.03, 1.59, 26.87], [-2.25, 2.84, 24.71], [-3.74, 0.41, 24.72], [-0.78, 0.28, 24.71], [-2.27, 0.34, 22.55], [-0.77, 2.93, 22.58], [-3.74, 2.76, 22.57], [-0.02, 1.64, 20.49], [-1.53, -0.86, 20.32], [-2.9, 1.62, 20.32]], "largest_force_eV_per_A": 0.016}, "run_times": ["structure search with the learned potential PET-MAD and D3 (42 atoms): 75 s on 16 vCPUs (Intel Xeon).", "r²SCAN+rVV10 relaxation of a slab in our DFT code, 3 runs (18 to 42 atoms): 34 to 80 s each on 16 vCPUs (AMD EPYC, Intel Xeon).", "r²SCAN+rVV10 single point of a slab in our DFT code, 3 runs (18 to 42 atoms): 20 to 70 s each on 16 vCPUs (Intel Xeon)."]}